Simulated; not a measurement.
{"formula": "BaSm2NiO5", "space_group": "Immm", "property": "magnetic ground state among collinear orders", "method": {"name": "r²SCAN+U (U = 2.4 eV on Ni)", "program": "our DFT code", "known_error": "On oxides and halides with a U in our tests, it told rightly whether a magnet has a net moment or is an antiferromagnet in 158 of 184, missed measured ordered moments by 0.3 μB on average, and gave an order to 10 of 11 that really have none. Its competing phases and elements may have used one too. Put on one zero, their energies agreed within 0.13 meV per atom in nine of ten, but about one magnetic run in fifty ended in another state."}, "notes": ["The moments are spins alone, and a site's is that within a sphere whose radius is about 0.4 of its atom's shortest bond.", "A label such as O2 counts that element's sites, in the structure's order.", "Sm is calculated as trivalent, with its 4f electrons held in the core, so their moment and levels are left out. Its PAW file is pslibrary's, regenerated with an added f projector that was set by agreement with VASP.", "Sm's empty 4f level may really lie below the conduction band, and narrow the gap.", "In our tests on oxides of divalent Mn or Ni, the gap in r²SCAN with a U was mostly too narrow, by up to 1.8 eV."], "caution": "Some of these results are doubtful; see the notes after them.", "values": {"magnetic_order_without_4f_moments": "antiferromagnetic", "kind_of_order_is_decided_in_this_method": true, "net_moment_without_4f_moments_μB_per_formula_unit": 0.0, "site_moments_without_4f_moments_μB": {"Ni": [1.61, -1.61], "O2": [0.05, -0.05]}, "list_of_orders": [{"order": "the ground state's order (spins opposed in all of the Ni–Ni pairs at 3.81 Å, all at 5.87 Å and half at 6.77 Å)", "energy_meV_per_magnetic_atom": -54}, {"order": "spins opposed in all of the Ni–Ni pairs at 3.81 Å, none at 5.87 Å and half at 6.77 Å", "energy_meV_per_magnetic_atom": -54}, {"order": "spins opposed in none of the Ni–Ni pairs at 3.81 Å, none at 5.87 Å and all at 6.77 Å", "energy_meV_per_magnetic_atom": -0.6}, {"order": "spins opposed in none of the Ni–Ni pairs at 3.81 Å, all at 5.87 Å and half at 6.77 Å", "energy_meV_per_magnetic_atom": -0.4}, {"order": "parallel spins", "energy_meV_per_magnetic_atom": 0}]}, "structure": {"cell": {"a": 3.809, "b": 5.869, "c": 11.584}, "sites": [["Ba", "2a", 0, 0, 0], ["Sm", "4j", 0.5, 0, 0.2974], ["Ni", "2c", 0.5, 0.5, 0], ["O", "2d", 0.5, 0, 0.5], ["O", "8l", 0, 0.2409, 0.3538]], "relaxed_in": "r²SCAN+U (U = 2.4 eV on Ni)", "starting_structure": "a measured one from the Crystallography Open Database"}, "ground_state": {"method": "r²SCAN+U", "program": "our DFT code", "energy_above_hull_meV_per_atom": 0}, "notes_on_the_results": {"notes": ["By their coarse meshes of k-points, the list's energies can be several meV off.", "Spins are opposed in all of the Ni–Ni pairs at 3.81 Å. The spins form alternating (110) layers, 3.2 Å apart. The pairs that O bridges at over 140° are Ni–O–Ni at 3.81 Å (180°), all opposed.", "This is the lowest state found from six collinear starts. The list's distances and energies, per Ni, are from rougher runs with fewer k-points, on the structure relaxed from parallel spins. With the full k-points, and relaxed only where that promised a gain, this state lies 54 meV per Ni below parallel spins. Relaxing this order promised next to no gain, so its structure is the one to which the parallel start relaxed. The list leaves out the state without moments, which lies at +1748."]}}